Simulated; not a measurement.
{"material": "β-Al₀.₇₅In₀.₂₅GaO₃/β-Ga₂O₃ on β-Ga₂O₃(−201)", "family": "junctions of β-Ga₂O₃'s alloys", "design": {"substrate": "beta-Ga2O3", "face": "-201", "first": "beta-Al0.75In0.25GaO3", "second": "beta-Ga2O3"}, "junction": "β-Al₀.₇₅In₀.₂₅GaO₃/β-Ga₂O₃ on β-Ga₂O₃(−201)", "structure": "β-gallia", "substrate": "β-Ga₂O₃", "face": "(−201)", "method": {"program": "dft", "version": "0.2.0 for most permittivities and relaxations of superlattices", "settings": "PAW at 520 eV. Each layer is relaxed in r²SCAN as a strained bulk crystal. Its band edges are those of a dielectric-dependent hybrid, which is PBE0 with its share of exact exchange set once to the inverse of the layer's electronic permittivity in r²SCAN. r²SCAN adds the shifts from a finer k-mesh and from spin–orbit coupling. The potentials at the atoms of an r²SCAN superlattice line up the two layers, whose middles are held while the interfaces relax, and the barriers are the mean of its two interfaces'."}, "check_against_measurements": {"summary": "The barrier for electrons was compared with 10 measured junctions of β-(Al,Ga)₂O₃ on β-Ga₂O₃ (Bhuiyan et al., 2020, 2021 and 2023; Wakabayashi et al., 2018), each a valence offset from photoemission plus measured gaps, with up to 52% Al, which was rounded to eighths. Its mean error was 0.07 eV in a value and 0.12 eV in a change between two junctions, but nine of the ten come from one laboratory and are uncertain by 0.15 to 0.2 eV, and four are on (100), which isn't offered here since its calculated value depends by up to 0.2 eV on where the alloy's cell is cut. The barrier for holes, on which the type of alignment rests, failed its check, and the face's effect, alloys with In or more Al, other substrates and the gaps are unchecked.", "properties": {"barrier for electrons": {"bar": "met", "least_change_taken_as_resolved": "0.2 eV"}}, "failed": {"barrier for holes": "an error in a change of 0.133 eV, against a bar of 0.06 and 0.125 for predicting no change"}}, "warnings": "An alloy is one small ordered cell, the interfaces are undoped, and the atoms don't vibrate. Whether a layer could be grown, or would relax its strain, separate or take another structure, is untested.", "definitions": "The barrier for electrons is the second layer's conduction edge less the first's, and that for holes is the first's valence edge less the second's. Of the four methods, the last is the result, and the only one that the check against measurements speaks of. The substrate only sets the lattice in the plane. Strain is positive under tension, against a lattice that in an alloy is interpolated linearly between calculated ones.", "barriers_from_the_first_layer_into_the_second_eV": {"r²SCAN": {"electrons": -0.518, "holes": 0.218}, "HSE06": {"electrons": -0.464, "holes": 0.209}, "dielectric-dependent hybrid": {"electrons": -0.544, "holes": 0.067}, "that hybrid with spin–orbit coupling": {"electrons": -0.544, "holes": 0.067}}, "calculated_alignment": "between straddling and staggered, as one barrier is under 0.1 eV", "layers": [{"material": "β-Al₀.₇₅In₀.₂₅GaO₃", "is_an_ordered_model_of_an_alloy": true, "strains_along_the_cell_vectors_in_the_plane_percent": [-0.35, 0.07], "principal_strains_in_the_plane_percent": [-0.35, 0.07], "strain_along_the_growth_percent": 0.08, "mean_bonds_A": {"In–O": 2.132, "Al–O": 1.95, "Ga–O in tetrahedra": 1.846}, "electronic_permittivity_r2scan": 3.5, "share_of_exact_exchange": 0.286, "orbitals_of_the_edges_r2scan": {"valence": {"O 2p": 0.982, "Ga 3d": 0.009}, "conduction": {"O 2s": 0.293, "O 2p": 0.071, "In 5s": 0.152, "Al 3s": 0.124, "Ga 4s": 0.344, "Ga 4p": 0.009}}, "gap_eV": {"r²SCAN": 3.323, "HSE06": 4.428, "dielectric-dependent hybrid": 5.526, "that hybrid with spin–orbit coupling": 5.527}, "structure_before_relaxing_A": {"symbols": ["O", "O", "O", "O", "O", "O", "O", "O", "O", "O", "O", "O", "In", "Al", "Al", "Al", "Ga", "Ga", "Ga", "Ga"], "cell": [[14.736743, 0.0, 0.0], [0.0, 3.039, 0.0], [3.422588, 0.0, 4.676211]], "positions": [[3.292158, 0.0, 1.014738], [10.66053, 1.5195, 1.014738], [13.05815, 0.0, 1.028766], [5.689778, 1.5195, 1.028766], [8.216411, 0.0, 1.239196], [15.584782, 1.5195, 1.239196], [9.942921, 0.0, 3.437015], [2.574549, 1.5195, 3.437015], [5.101181, 0.0, 3.647445], [12.469553, 1.5195, 3.647445], [14.867173, 0.0, 3.661473], [7.498801, 1.5195, 3.661473], [5.031028, 0.0, 0.028057], [12.3994, 1.5195, 0.028057], [13.128303, 0.0, 4.648154], [5.759931, 1.5195, 4.648154], [14.728133, 0.0, 1.800341], [7.359761, 1.5195, 1.800341], [3.431198, 0.0, 2.87587], [10.79957, 1.5195, 2.87587]]}, "structure_after_relaxing_A": {"symbols": ["O", "O", "O", "O", "O", "O", "O", "O", "O", "O", "O", "O", "In", "Al", "Al", "Al", "Ga", "Ga", "Ga", "Ga"], "cell": [[14.736743, 0.0, 0.0], [0.0, 3.039, 0.0], [3.466158, 0.0, 4.676155]], "positions": [[3.111278, 0.0, 1.039505], [10.739568, 1.5195, 0.947756], [13.016521, 0.0, 0.985783], [5.78249, 1.5195, 1.181574], [8.375839, 0.0, 1.210131], [15.530991, 1.5195, 1.225555], [10.169881, 0.0, 3.357777], [2.509757, 1.5195, 3.48436], [4.998786, 0.0, 3.752545], [12.622782, 1.5195, 3.706159], [14.904583, 0.0, 3.676283], [7.354487, 1.5195, 3.623778], [5.032727, 0.0, -0.010642], [12.382154, 1.5195, -0.012887], [13.26635, 0.0, 4.659876], [5.660214, 1.5195, 4.67245], [14.67696, 0.0, 1.803752], [7.489216, 1.5195, 1.767479], [3.36806, 0.0, 2.897434], [11.036377, 1.5195, 2.792878]]}}, {"material": "β-Ga₂O₃", "is_an_ordered_model_of_an_alloy": false, "strains_along_the_cell_vectors_in_the_plane_percent": [0.0, 0.0], "principal_strains_in_the_plane_percent": [0.0, 0.0], "strain_along_the_growth_percent": -0.01, "mean_bonds_A": {"Ga–O": 1.998, "Ga–O in tetrahedra": 1.844}, "electronic_permittivity_r2scan": 3.77, "share_of_exact_exchange": 0.265, "orbitals_of_the_edges_r2scan": {"valence": {"O 2p": 0.986, "Ga 4p": 0.005, "Ga 3d": 0.007}, "conduction": {"O 2s": 0.318, "O 2p": 0.009, "Ga 4s": 0.66, "Ga 4p": 0.012}}, "gap_eV": {"r²SCAN": 3.023, "HSE06": 4.173, "dielectric-dependent hybrid": 5.05, "that hybrid with spin–orbit coupling": 5.05}, "structure_before_relaxing_A": {"symbols": ["O", "O", "O", "O", "O", "O", "O", "O", "O", "O", "O", "O", "Ga", "Ga", "Ga", "Ga", "Ga", "Ga", "Ga", "Ga"], "cell": [[14.736743, 0.0, 0.0], [0.0, 3.039, 0.0], [3.426622, 0.0, 4.690708]], "positions": [[3.293034, 0.0, 1.017884], [10.661405, 1.5195, 1.017884], [13.059038, 0.0, 1.031956], [5.690666, 1.5195, 1.031956], [8.21748, 0.0, 1.243038], [15.585851, 1.5195, 1.243038], [9.945886, 0.0, 3.44767], [2.577514, 1.5195, 3.44767], [5.104328, 0.0, 3.658752], [12.4727, 1.5195, 3.658752], [14.870332, 0.0, 3.672824], [7.50196, 1.5195, 3.672824], [5.031053, 0.0, 0.028144], [12.399424, 1.5195, 0.028144], [13.132313, 0.0, 4.662564], [5.763942, 1.5195, 4.662564], [14.729686, 0.0, 1.805923], [7.361314, 1.5195, 1.805923], [3.43368, 0.0, 2.884785], [10.802051, 1.5195, 2.884785]]}, "structure_after_relaxing_A": {"symbols": ["O", "O", "O", "O", "O", "O", "O", "O", "O", "O", "O", "O", "Ga", "Ga", "Ga", "Ga", "Ga", "Ga", "Ga", "Ga"], "cell": [[14.736743, 0.0, 0.0], [0.0, 3.039, 0.0], [3.426225, 0.0, 4.690446]], "positions": [[3.297421, 0.0, 1.017088], [10.665793, 1.5195, 1.017088], [13.067988, 0.0, 1.028597], [5.699616, 1.5195, 1.028597], [8.21696, 0.0, 1.236685], [15.585331, 1.5195, 1.236685], [9.946008, 0.0, 3.453761], [2.577637, 1.5195, 3.453761], [5.09498, 0.0, 3.661849], [12.463352, 1.5195, 3.661849], [14.865547, 0.0, 3.673358], [7.497175, 1.5195, 3.673358], [5.039426, 0.0, 0.014017], [12.407798, 1.5195, 0.014017], [13.123541, 0.0, 4.676429], [5.75517, 1.5195, 4.676429], [14.726074, 0.0, 1.811683], [7.357702, 1.5195, 1.811683], [3.436894, 0.0, 2.878763], [10.805266, 1.5195, 2.878763]]}}], "superlattice": {"thicknesses_A": {"β-Al₀.₇₅In₀.₂₅GaO₃": 14.0, "β-Ga₂O₃": 14.1}, "atoms_held": [1, 4, 7, 10, 13, 16, 19, 22, 25, 28, 31, 34, 37, 40, 43, 46, 49, 52, 55, 58, 61, 64, 67, 70, 73, 76, 79, 82, 85, 88, 91, 94, 97, 100, 103, 106, 109, 112, 115, 118], "structure_before_relaxing_A": {"symbols": ["O", "O", "O", "O", "O", "O", "O", "O", "O", "O", "O", "O", "O", "O", "O", "O", "O", "O", "O", "O", "O", "O", "O", "O", "O", "O", "O", "O", "O", "O", "O", "O", "O", "O", "O", "O", "In", "In", "In", "Al", "Al", "Al", "Al", "Al", "Al", "Al", "Al", "Al", "Ga", "Ga", "Ga", "Ga", "Ga", "Ga", "Ga", "Ga", "Ga", "Ga", "Ga", "Ga", "O", "O", "O", "O", "O", "O", "O", "O", "O", "O", "O", "O", "O", "O", "O", "O", "O", "O", "O", "O", "O", "O", "O", "O", "O", "O", "O", "O", "O", "O", "O", "O", "O", "O", "O", "O", "Ga", "Ga", "Ga", "Ga", "Ga", "Ga", "Ga", "Ga", "Ga", "Ga", "Ga", "Ga", "Ga", "Ga", "Ga", "Ga", "Ga", "Ga", "Ga", "Ga", "Ga", "Ga", "Ga", "Ga"], "cell": [[14.736743, 0.0, 0.0], [0.0, 3.039, 0.0], [5.940406, 0.0, 28.099803]], "positions": [[3.111277, 0.0, 1.039505], [6.577435, 0.0, 5.71566], [10.043593, 0.0, 10.391815], [10.739567, 1.5195, 0.947756], [14.205725, 1.5195, 5.623911], [2.93514, 1.5195, 10.300066], [13.01652, 0.0, 0.985783], [1.745935, 0.0, 5.661938], [5.212093, 0.0, 10.338093], [5.782489, 1.5195, 1.181574], [9.248647, 1.5195, 5.857729], [12.714805, 1.5195, 10.533884], [8.375838, 0.0, 1.210131], [11.841996, 0.0, 5.886286], [15.308154, 0.0, 10.562441], [0.794247, 1.5195, 1.225555], [4.260405, 1.5195, 5.90171], [7.726563, 1.5195, 10.577865], [10.16988, 0.0, 3.357777], [13.636038, 0.0, 8.033932], [17.102196, 0.0, 12.710087], [2.509756, 1.5195, 3.48436], [5.975914, 1.5195, 8.160515], [9.442072, 1.5195, 12.83667], [4.998785, 0.0, 3.752545], [8.464943, 0.0, 8.4287], [11.931101, 0.0, 13.104855], [12.622781, 1.5195, 3.706159], [16.088939, 1.5195, 8.382314], [4.818354, 1.5195, 13.058469], [14.904582, 0.0, 3.676283], [3.633997, 0.0, 8.352438], [7.100155, 0.0, 13.028593], [7.354486, 1.5195, 3.623778], [10.820644, 1.5195, 8.299933], [14.286802, 1.5195, 12.976088], [10.973132, 0.0, 28.089161], [8.498884, 0.0, 4.665513], [11.965042, 0.0, 9.341668], [18.322559, 1.5195, 28.086916], [1.111568, 1.5195, 4.663268], [4.577726, 1.5195, 9.339423], [13.266349, 0.0, 4.659876], [1.995764, 0.0, 9.336031], [5.461922, 0.0, 14.012186], [5.660213, 1.5195, 4.67245], [9.126371, 1.5195, 9.348605], [12.592529, 1.5195, 14.02476], [14.676959, 0.0, 1.803752], [3.406374, 0.0, 6.479907], [6.872532, 0.0, 11.156062], [7.489215, 1.5195, 1.767479], [10.955373, 1.5195, 6.443634], [14.421531, 1.5195, 11.119789], [3.368059, 0.0, 2.897434], [6.834217, 0.0, 7.573589], [10.300375, 0.0, 12.249744], [11.036376, 1.5195, 2.792878], [14.502534, 1.5195, 7.469033], [3.231949, 1.5195, 12.145188], [13.695895, 0.0, 15.045553], [17.12212, 0.0, 19.735999], [5.811602, 0.0, 24.426445], [6.327524, 1.5195, 15.045553], [9.753749, 1.5195, 19.735999], [13.179974, 1.5195, 24.426445], [8.729719, 0.0, 15.057062], [12.155944, 0.0, 19.747508], [15.582169, 0.0, 24.437954], [16.09809, 1.5195, 15.057062], [4.787572, 1.5195, 19.747508], [8.213797, 1.5195, 24.437954], [3.878691, 0.0, 15.26515], [7.304916, 0.0, 19.955596], [10.731141, 0.0, 24.646042], [11.247062, 1.5195, 15.26515], [14.673287, 1.5195, 19.955596], [18.099512, 1.5195, 24.646042], [5.607739, 0.0, 17.482226], [9.033964, 0.0, 22.172672], [12.460189, 0.0, 26.863118], [12.976111, 1.5195, 17.482226], [16.402336, 1.5195, 22.172672], [19.828561, 1.5195, 26.863118], [15.493454, 0.0, 17.690314], [18.919679, 0.0, 22.38076], [7.609161, 0.0, 27.071206], [8.125083, 1.5195, 17.690314], [11.551308, 1.5195, 22.38076], [14.977533, 1.5195, 27.071206], [10.527278, 0.0, 17.701823], [13.953503, 0.0, 22.392269], [17.379728, 0.0, 27.082715], [17.895649, 1.5195, 17.701823], [6.585131, 1.5195, 22.392269], [10.011356, 1.5195, 27.082715], [15.4379, 0.0, 14.042482], [4.127382, 0.0, 18.732928], [7.553607, 0.0, 23.423374], [8.069529, 1.5195, 14.042482], [11.495754, 1.5195, 18.732928], [14.921979, 1.5195, 23.423374], [8.785272, 0.0, 18.704894], [12.211497, 0.0, 23.39534], [15.637722, 0.0, 28.085786], [16.153644, 1.5195, 18.704894], [19.579869, 1.5195, 23.39534], [8.269351, 1.5195, 28.085786], [10.387805, 0.0, 15.840148], [13.81403, 0.0, 20.530594], [17.240255, 0.0, 25.22104], [17.756176, 1.5195, 15.840148], [6.445658, 1.5195, 20.530594], [9.871883, 1.5195, 25.22104], [13.835368, 0.0, 16.907228], [17.261593, 0.0, 21.597674], [5.951075, 0.0, 26.28812], [6.466997, 1.5195, 16.907228], [9.893222, 1.5195, 21.597674], [13.319447, 1.5195, 26.28812]]}, "structure_after_relaxing_A": {"symbols": ["O", "O", "O", "O", "O", "O", "O", "O", "O", "O", "O", "O", "O", "O", "O", "O", "O", "O", "O", "O", "O", "O", "O", "O", "O", "O", "O", "O", "O", "O", "O", "O", "O", "O", "O", "O", "In", "In", "In", "Al", "Al", "Al", "Al", "Al", "Al", "Al", "Al", "Al", "Ga", "Ga", "Ga", "Ga", "Ga", "Ga", "Ga", "Ga", "Ga", "Ga", "Ga", "Ga", "O", "O", "O", "O", "O", "O", "O", "O", "O", "O", "O", "O", "O", "O", "O", "O", "O", "O", "O", "O", "O", "O", "O", "O", "O", "O", "O", "O", "O", "O", "O", "O", "O", "O", "O", "O", "Ga", "Ga", "Ga", "Ga", "Ga", "Ga", "Ga", "Ga", "Ga", "Ga", "Ga", "Ga", "Ga", "Ga", "Ga", "Ga", "Ga", "Ga", "Ga", "Ga", "Ga", "Ga", "Ga", "Ga"], "cell": [[14.736743, 0.0, 0.0], [0.0, 3.039, 0.0], [5.940406, 0.0, 28.099803]], "positions": [[3.152658, 0.0, 1.074065], [6.577435, 0.0, 5.71566], [10.06015, 0.0, 10.389663], [10.796484, 1.5195, 0.961608], [14.205725, 1.5195, 5.623911], [2.924266, 1.5195, 10.337775], [13.041103, 0.0, 0.97142], [1.745935, 0.0, 5.661938], [5.224141, 0.0, 10.322628], [5.748795, 1.5195, 1.187116], [9.248647, 1.5195, 5.857729], [12.742137, 1.5195, 10.560263], [8.326699, 0.0, 1.252776], [11.841996, 0.0, 5.886286], [15.302, 0.0, 10.547655], [0.759073, 1.5195, 1.260961], [4.260405, 1.5195, 5.90171], [7.737349, 1.5195, 10.593287], [10.171922, 0.0, 3.358653], [13.636038, 0.0, 8.033932], [16.910936, 0.0, 12.78176], [2.511188, 1.5195, 3.488967], [5.975914, 1.5195, 8.160515], [9.502393, 1.5195, 12.823055], [5.01333, 0.0, 3.764642], [8.464943, 0.0, 8.4287], [12.016619, 0.0, 13.085308], [12.636485, 1.5195, 3.705436], [16.088939, 1.5195, 8.382314], [4.690051, 1.5195, 13.070648], [14.907697, 0.0, 3.694806], [3.633997, 0.0, 8.352438], [7.000126, 0.0, 13.034648], [7.346147, 1.5195, 3.643499], [10.820644, 1.5195, 8.299933], [14.423633, 1.5195, 13.038839], [10.977698, 0.0, 28.070157], [8.498884, 0.0, 4.665513], [11.982875, 0.0, 9.359989], [18.371087, 1.5195, 28.077292], [1.111568, 1.5195, 4.663268], [4.581296, 1.5195, 9.364549], [13.270525, 0.0, 4.67772], [1.995764, 0.0, 9.336031], [5.348368, 0.0, 14.018327], [5.668378, 1.5195, 4.693117], [9.126371, 1.5195, 9.348605], [12.702422, 1.5195, 13.995045], [14.659053, 0.0, 1.841424], [3.406374, 0.0, 6.479907], [6.869066, 0.0, 11.15575], [7.441397, 1.5195, 1.794658], [10.955373, 1.5195, 6.443634], [14.455374, 1.5195, 11.170414], [3.385329, 0.0, 2.928329], [6.834217, 0.0, 7.573589], [10.364335, 0.0, 12.245311], [11.044193, 1.5195, 2.809135], [14.502534, 1.5195, 7.469033], [3.064661, 1.5195, 12.216804], [13.650528, 0.0, 15.013316], [17.12212, 0.0, 19.735999], [5.794379, 0.0, 24.430353], [6.27028, 1.5195, 15.031108], [9.753749, 1.5195, 19.735999], [13.194116, 1.5195, 24.387014], [8.711228, 0.0, 15.065499], [12.155944, 0.0, 19.747508], [15.567878, 0.0, 24.453919], [16.10968, 1.5195, 15.056284], [4.787572, 1.5195, 19.747508], [8.18758, 1.5195, 24.412803], [3.918934, 0.0, 15.228292], [7.304916, 0.0, 19.955596], [10.742126, 0.0, 24.659955], [11.283341, 1.5195, 15.236682], [14.673287, 1.5195, 19.955596], [18.086119, 1.5195, 24.629671], [5.603368, 0.0, 17.481179], [9.033964, 0.0, 22.172672], [12.653667, 0.0, 26.79492], [12.974494, 1.5195, 17.479334], [16.402336, 1.5195, 22.172672], [19.769947, 1.5195, 26.878405], [15.476036, 0.0, 17.68131], [18.919679, 0.0, 22.38076], [7.521201, 0.0, 27.0982], [8.109432, 1.5195, 17.689728], [11.551308, 1.5195, 22.38076], [15.108775, 1.5195, 27.061569], [10.524423, 0.0, 17.683667], [13.953503, 0.0, 22.392269], [17.473881, 0.0, 27.077256], [17.894686, 1.5195, 17.684857], [6.585131, 1.5195, 22.392269], [9.867295, 1.5195, 27.013181], [15.423135, 0.0, 14.053397], [4.127382, 0.0, 18.732928], [7.534516, 0.0, 23.403898], [8.023729, 1.5195, 14.050908], [11.495754, 1.5195, 18.732928], [14.924478, 1.5195, 23.397243], [8.783533, 0.0, 18.686663], [12.211497, 0.0, 23.39534], [15.743274, 0.0, 28.085785], [16.144971, 1.5195, 18.683352], [19.579869, 1.5195, 23.39534], [8.156897, 1.5195, 28.117834], [10.404062, 0.0, 15.804319], [13.81403, 0.0, 20.530594], [17.239337, 0.0, 25.223878], [17.788568, 1.5195, 15.812602], [6.445658, 1.5195, 20.530594], [9.841123, 1.5195, 25.162617], [13.817879, 0.0, 16.877782], [17.261593, 0.0, 21.597674], [5.886584, 0.0, 26.292956], [6.455615, 1.5195, 16.891587], [9.893222, 1.5195, 21.597674], [13.490567, 1.5195, 26.214735]]}}, "run_times": ["r²SCAN relaxation of a strained layer in the DFT code, 2 runs (20 atoms): 19 to 77 s each on 16 vCPUs (AMD EPYC).", "r²SCAN bands and permittivity of a strained layer in the DFT code, 2 runs (20 atoms): 196 to 299 s each on 16 vCPUs (AMD EPYC).", "r²SCAN, HSE06, dielectric-dependent hybrid and spin–orbit levels of a strained layer in the DFT code, 2 runs (20 atoms): 43 to 56 s each on 16 vCPUs (AMD EPYC, Intel Xeon).", "r²SCAN relaxation of the superlattice (120 atoms): 61 s on 16 vCPUs (AMD EPYC)."]}